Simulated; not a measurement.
{"material": "amorphous Si₆₅La₂₅Al₁₀ oxide", "family": "silicate glasses and oxynitrides", "design": {"base": "Si", "second": "La", "second_percent": 25, "third": "Al", "third_percent": 10, "fourth": null, "fourth_percent": 0, "nitrogen": 0}, "nominal_atomic_percent": {"Al": 3.54, "La": 8.85, "O": 64.6, "Si": 23.01}, "method": "The learned potential PET-MAD-S 1.6 cooled 6 melts of about 100 atoms (starting temperature 3900 to 4100 K) at 85 to 91 K/ps, with its pressure corrected to DFT's, to 45% of their starting temperature, and then to 300 K in a few ps. r²SCAN+rVV10 then relaxed each glass's atoms and volume at 0 K. Springs kept the hot anions from pairing. So fast a quench leaves more disorder than a real glass has, and the composition may really crystallise or unmix. VASP then calculated the cells in r²SCAN+rVV10 at one k-point, without spin. A cell counts as relaxed if no force is over 0.15 eV/Å. A learned potential proposes how the ions follow a strain or a field, and directions in which it slides are pinned. That can leave one cell's modulus a fifth too high. The moduli are Voigt's averages, an upper bound. Neighbours are counted within 1.32 times the cation's usual distance to its three nearest anions, and their means are over the cations. The mean bond length averages each kind of bond's median. The formation energy is from the elements' crystals and molecules, whose runs had their own cutoff and k-meshes, with no correction. ε∞ and the Born charges are plain r²SCAN's. The spectrum is VASP's r²SCAN+U, with a U of 3 eV on La's 4f shell, in Dudarev's form. It is of independent electrons on a 2×2×2 mesh, with the empty bands raised by HSE06's shift from r²SCAN+U's levels. Tauc's line is fitted where α is 30,000 to 200,000 per cm, and no gap is given where it ends well below the cells' lowest transitions. The index is at 633 nm, from ε∞ in a finite field, with that spectrum's dispersion.", "check_against_measurements": {"summary": "Against measurements on dense films and bulk glasses of oxides and oxynitrides, this method's mean error, and its root-mean-square error in a change, were: density 1% low and 5% (45 cases); Young's modulus 18% low and 21% (29 cases); index 1% high and 3% (34 cases); dielectric constant κ 3% low and 37% (76 cases); Tauc gap 13% low and 23% (31 cases, and 1 with no value). Over amorphous materials of all sorts, they were 1% high and 2% for 50 bond lengths, and 1% high and 13% for 53 coordination numbers. No formation energy or thermal conductivity was compared. Those cases had no U on La, so the Tauc gap and the index with it haven't been compared with measurements.", "properties": {"density": {"bar": "met", "least_change_taken_as_resolved": "12%"}, "Young's modulus": {"bar": "missed, with an error in a change of 21% (23% among films), against a bar of 11% and 64% for predicting no change", "least_change_taken_as_resolved": "26%"}, "refractive index": {"bar": "missed, with an error in a change of 4.1% among films, against a bar of 3.5% and 19% for predicting no change", "least_change_taken_as_resolved": "7%"}, "dielectric constant κ": {"bar": "missed, with an error in a change of 37% (45% among films), against a bar of 15% and 90% for predicting no change", "least_change_taken_as_resolved": "57%"}, "Tauc gap": {"bar": "missed, with an error in a change of 23%, against a bar of 9% and 39% for predicting no change", "least_change_taken_as_resolved": "26%"}, "mean bond length": {"bar": "missed, with an error in a change of 2.7% among films, against a bar of 2% and 22% for predicting no change", "least_change_taken_as_resolved": "4%"}, "mean coordination number": {"bar": "missed, with an error in a change of 13% (15% among films), against a bar of 10% and 69% for predicting no change", "least_change_taken_as_resolved": "17%"}}}, "density_g_per_cm3": {"mean": 3.613, "standard_error": 0.063, "cells": 6}, "youngs_modulus_gpa": {"mean": 79.272, "standard_error": 5.074, "cells": 6}, "refractive_index": {"mean": 1.665, "standard_error": 0.012, "cells": 4}, "static_dielectric_constant": {"mean": 8.212, "standard_error": 0.378, "cells": 4}, "tauc_gap_ev": {"mean": 6.596, "standard_error": 0.093, "cells": 4}, "mean_coordination": {"mean": 4.84, "standard_error": 0.074, "cells": 6}, "mean_bond_length_angstrom": {"mean": 1.979, "standard_error": 0.013, "cells": 6}, "formation_energy_ev_per_atom": {"mean": -3.216, "standard_error": 0.008, "cells": 6}, "reuss_lower_bound_on_youngs_modulus_gpa": 66.107, "neighbours": {"Al": {"O": {"number": 4.333, "median_distance_angstrom": 1.778}}, "La": {"O": {"number": 7.208, "median_distance_angstrom": 2.538}}, "O": {"Al": {"number": 0.235, "median_distance_angstrom": 1.778}, "La": {"number": 0.987, "median_distance_angstrom": 2.538}, "Si": {"number": 1.429, "median_distance_angstrom": 1.625}}, "Si": {"O": {"number": 4.007, "median_distance_angstrom": 1.625}}}, "spectrum": {"note": "Near and below the gap it includes the defect states that so fast a quench leaves.", "photon_energy_ev": [5.6, 6.1, 6.6, 7.1, 7.6, 8.1, 8.6, 9.1, 9.6], "epsilon_2": [0.0, 0.006, 0.042, 0.163, 0.478, 1.084, 1.718, 2.18, 2.38]}, "notes_on_the_results": {"remarks": ["HSE06's highest filled and lowest empty levels at Γ, which may be a defect's, lie 5.86, 6.06, 6.22, 5.67 eV apart in the cells. It puts the six levels on each side of the gap 1.19 eV further apart, on average, than r²SCAN+U does.", "Tauc's line is fitted to the cells' mean r²SCAN+U spectrum of independent electrons, raised by that much, where α is 30,000 to 200,000 cm⁻¹. α first reaches 10,000 cm⁻¹ at 6.70 eV and 100,000 cm⁻¹ at 7.70 eV.", "The cells' own indices are 1.649, 1.640, 1.681, 1.690, and those cells' mean density is 3.598 g/cm³."]}, "run_times": ["melt and quench on the learned potential PET-MAD-S 1.6 (with VASP's single points, to correct its pressure), 6 runs (99 to 104 atoms): 6,785 to 9,303 s each on 4 vCPUs (AMD EPYC).", "r²SCAN+rVV10 relaxation in VASP, 6 runs (99 to 104 atoms): 348 to 757 s each on 16 vCPUs (AMD EPYC, Intel Xeon).", "r²SCAN response to a field in VASP, 4 runs (99 to 104 atoms): 1,178 to 3,830 s each on 16 vCPUs (AMD EPYC, Intel Xeon).", "r²SCAN+rVV10 force constants in VASP, 4 runs (99 to 104 atoms): 703 to 1,180 s each on 16 vCPUs (AMD EPYC, Intel Xeon).", "r²SCAN+rVV10 elastic constants in VASP, 6 runs (99 to 104 atoms): 1,162 to 1,657 s each on 16 vCPUs (AMD EPYC, Intel Xeon).", "HSE06 levels in VASP, 4 runs (99 to 104 atoms): 199 to 418 s each on 16 vCPUs (AMD EPYC, Intel Xeon).", "r²SCAN response to a field in VASP (again, by damped steps, as the Born charges had missed their sum rule) (104 atoms): 1,356 s on 16 vCPUs (Intel Xeon).", "r²SCAN+U levels in VASP, 4 runs (99 to 104 atoms): 217 to 314 s each on 4 vCPUs (AMD EPYC).", "r²SCAN+U optical spectrum in VASP, 4 runs (99 to 104 atoms): 645 to 997 s each on 16 vCPUs (AMD EPYC)."]}